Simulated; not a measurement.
{"formula": "Sb2Te2S", "space_group": "R-3m", "property": "point defect", "of": {"defect": "interstitial Te"}, "method": {"name": "HSE06 supercell at one k-point, with the atoms held where r²SCAN+rVV10 left them after a search in PBEsol, and corrected for its size", "program": "VASP 6.6.1, with our DFT code for the band gap and the permittivities, our DFT code for the step to the valence-band top, and pydefect 0.10.1 for the correction", "known_error": "This sort of defect wasn't checked systematically, but donors' levels deeper than 0.1 eV were 0.3 eV from measured ones on average, and anion vacancies' 0.5 eV. Any check of this hybrid's levels against measurement, here or in the notes, used r²SCAN's step from the supercell's highest filled level to the valence-band top. None was repeated with the hybrid's own step, which is used here. That step is calculated in our DFT code, and is taken to be the same in VASP."}, "notes": ["Only its likeliest places were calculated, so a lower one may have been missed. Only the nearest neighbours are listed, so longer bonds may be left out.", "The remaining notes are on the crystal's structure and ground state.", "Without spin–orbit coupling, a narrow gap in r²SCAN+rVV10 of a compound of Sb, Te, Hg or Tl can be too wide as well as too narrow.", "With spin–orbit coupling a gap in r²SCAN+rVV10 is usually too narrow, so it needn't be nearer the real one than the gap without."], "caution": "Some of these results are doubtful; see the notes after them.", "structure": {"cell": {"a": 4.156, "c": 30.055}, "sites": [["Sb", "6c", 0, 0, 0.3887], ["Te", "6c", 0, 0, 0.2199], ["S", "3a", 0, 0, 0]], "relaxed_in": "r²SCAN+rVV10", "starting_structure": "a calculated one from the Alexandria database"}, "values": {"host_band_gap_eV": 0.46, "stable_charges": [2, 0], "transition_levels": [{"charges": "+2/0", "above_valence_band_eV": 0.02, "below_conduction_band_eV": 0.44}]}, "ground_state": {"method": "r²SCAN+rVV10", "program": "our DFT code", "energy_above_hull_meV_per_atom": 2, "magnetic_order": "none"}, "notes_on_the_results": {"notes": ["Charges from +2 to −2 were calculated, in a supercell of 50 atoms whose images lie 11.0 Å apart. There, at one mean-value k-point, away from Γ, VASP relaxed 24 defect structures with PBEsol, and then, with r²SCAN+rVV10, the best at each charge that the defect held. A relaxation stops, often at its first step in the second functional, once it is predicted to gain under 4 meV more in the first or 8 meV in the second, and that gain is counted. One that runs out of steps may have up to 50 meV left. The size correction (after Kumagai and Oba) uses a static permittivity of 17 to 156 by axis, from our DFT code's perturbation theory with r²SCAN. That functional gives this crystal a direct gap of only 0.30 eV, so the permittivity is a rough one, from a coarse k-mesh that avoids the points of high symmetry.", "VASP then ran HSE06 on three of the defect's structures and on the perfect cell, with the atoms held. Those are the states that were stable in r²SCAN or might become so, and the hybrid hasn't tested any other charge. The valence-band top is the perfect cell's highest level, moved by HSE06's own step from its k-point to the true top, and the gap of 0.5 eV is HSE06's by our DFT code. Spin–orbit coupling is left out, and may narrow that gap by up to a few tenths of an eV. The step from the perfect cell's highest filled level to the valence-band top is 0.41 eV, by two HSE06 runs in our DFT code on r²SCAN+rVV10's structures: the perfect supercell at its one k-point, and the crystal's own cell on a k-mesh. Having only one k-point shifts that level, usually downwards through the exact exchange, and counting the step from it cancels that error.", "As the Fermi level rises through the gap, the defect's charge goes from +2 to 0. (+2/0) lies 0.02 eV above the valence-band top and 0.44 eV below the conduction-band bottom. It takes more than one electron at once (negative U), and there the charge +1 lies 0.17 eV higher. No negative state was found to be stable in the gap.", "Counting from the valence-band top, the study from r²SCAN+rVV10's energies, in the same gap, has (+2/0) at 0.06 eV. Not all of that study's levels are settled.", "At a charge of 0, it has 2 Te at 2.76 to 3.16 Å and 2 Sb at 2.88 to 3.24 Å, and one Te atom has moved 1.5 Å away from it. At a charge of +2, it has 4 Te at 2.71 to 3.28 Å and 1 Sb at 3.03 Å, and one Te atom has moved 1.0 Å away from it.", "That near the valence-band top, and at so high a charge, (+2/0) may not lie in the gap at all, given the error of the correction for the cell's size."]}, "run_times": {"this_property": ["Our DFT code, r²SCAN single point, 2 runs (5 atoms): 6 s (100 k-points) and 8 s (338 k-points) on 4 vCPUs (AMD EPYC).", "Our DFT code, r²SCAN single point with band energies, 4 runs (5 atoms): from 4 s (121 k-points, bands at 4 k-points) to 7 s (169 k-points, bands at 88 k-points) on 4 vCPUs (AMD EPYC), summing to 23 s.", "Our DFT code, HSE06 single point with band energies (5 atoms, 100 k-points, bands at 4 k-points): 38 s on 16 vCPUs (AMD EPYC).", "Our DFT code, r²SCAN DFPT permittivity and Born charges with their ground state (5 atoms, 64 k-points): 3.6 min on 4 vCPUs (AMD EPYC).", "Our DFT code, r²SCAN DFPT Γ-point phonons with their ground state (5 atoms, 64 k-points): 7.0 min on 4 vCPUs (AMD EPYC).", "pydefect, finite-size charge corrections, 20 runs: 2 to 3 s each on 4 vCPUs, summing to 55 s.", "Our DFT code, HSE06 single point of the perfect supercell for the step to the valence-band top (50 atoms, 1 k-point): 11 s on 16 vCPUs (Intel Xeon).", "Our DFT code, HSE06 single point with band edges for the step to the valence-band top (5 atoms, 147 k-points): 8 s on 16 vCPUs (Intel Xeon).", "Its runs, timed or not, include those on the perfect crystal, and the semilocal search for the defect's structures."]}}